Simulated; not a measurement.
{"property": "migration barrier of a dopant or an impurity", "host": "Cu2O", "host_structure": "cuprite", "guest": "S", "defect": "interstitial S", "charge": 0, "unpaired_electrons": 2, "choice_of_charge": "A rough first look in r²SCAN tried the charges +2, 0 and −2, and set aside +2, for which it had no lowest form that held its carriers. This one was taken as the lowest of the rest over part of the gap. It needn't be the stable one at a given Fermi level.", "definition": "The highest point of the lowest path that was found on which the guest can travel without end in at least one direction, counted from the defect's lowest form (a form is a relaxed local minimum), at a fixed charge and spin. As for diffusion in equilibrium, the path needn't pass through that form, though a guest that starts there has to get out of it first. The guest may take a host atom's site while that atom stays beside it (within 3.3 Å for the lowest form, unless the path has a lower one, and about 4.7 Å on the way, or 0.3 Å more in the larger cell). It leaves out the energy to form the defect, and any trapping at others.", "method": "Plane-wave PAW DFT in our DFT code, on the host's r²SCAN lattice, with the supercell fixed and all atoms free. Forms were relaxed from many starts and joined by climbing-image elastic bands, in r²SCAN at 420 eV, in 96 sites with one mean-value k-point. The search then went on from its low forms and hops in 192 sites with one mean-value k-point. In all it took 330 relaxations and 262 bands in r²SCAN. r²SCAN's barrier is from single points on the deciding structures, at 520 eV with 2×2×2 k-points. HSE06's adds to each of those the change from r²SCAN to HSE06 in the 96-site cell, where both relaxed the forms and the bands. HSE06 had no search of its own. The number of unpaired electrons was held, and a path on which it changes could be lower. There is no zero-point, thermal, spin–orbit or added dispersion term.", "known_errors": "Against measured barriers of interstitials, r²SCAN missed 13 in covalent semiconductors, mostly silicon, by 0.11 eV on average (at worst 0.75 too low); 5 of H, Li and He in TiO₂, SnO₂ and In₂O₃ by 0.42 eV on average (at worst 1.15 too low); and 10 loosely measured ones, most in nitrides, by 0.43 eV on average (at worst 1.15 too low). HSE06 did about as well. None was of a halogen or in HfO₂, ZrO₂ or Al₂O₃, and a measured barrier can include trapping or be along a harder direction. The search can miss a lower form or path. A second one, with other random starts and twice the effort, moved 3 of 97 barriers by over 0.1 eV. VASP, on the same structures, came within 0.02 eV of 18 r²SCAN barriers of closed-shell defects in hosts with a gap, on average, and 0.11 at worst.", "migration_barrier_eV": {"r2SCAN": 0.95, "HSE06": null}, "r2SCAN_barrier_is_for_travel": "in all three dimensions", "why_null": {"HSE06": "In the smaller cell the highest point of its hop was an end that had to be held in place, so HSE06's change wasn't taken at a saddle."}, "directions": {"about": "These are r²SCAN's as relaxed, and those by extent count from form A. Directions and planes are in the conventional cell, and stand for their equivalents, which together may span more dimensions than one path does. All but the lowest had a lighter search, and so are upper bounds.", "r2SCAN_barriers_by_extent_of_travel_eV": {"in all three dimensions": 0.93}, "if_it_never_rests_on_a_host_site": {"r2SCAN_barrier_eV": 0.67, "from_a_form_whose_r2SCAN_energy_is_eV": 0.26, "which_is": "S 1.0 Å from a site of O, with a displaced O atom 3.0 Å from it. Nearest to the guest are 4 Cu at 2.14 to 2.23 Å."}}, "path": {"about": "Structures and energies here are r²SCAN's as relaxed, before the final single points, and energies count from form A. A letter stands for all of a form's copies by symmetry, and a hop may be taken either way. Up to five of the lowest forms are listed, with those on the path. Other atoms than those named may lie well off their sites.", "forms": {"A": {"r2SCAN_energy_eV": 0.0, "is": "S on a site of O, with a displaced O atom 3.3 Å from it. Nearest to the guest are 4 Cu at 2.09 to 2.13 Å."}, "B": {"r2SCAN_energy_eV": 0.24, "is": "S 0.6 Å from a site of O, with a displaced O atom 2.8 Å from it. Nearest to the guest are 4 Cu at 2.07 to 2.14 Å."}, "C": {"r2SCAN_energy_eV": 0.26, "is": "S 1.0 Å from a site of O, with a displaced O atom 3.0 Å from it. Nearest to the guest are 4 Cu at 2.14 to 2.23 Å."}, "D": {"r2SCAN_energy_eV": 0.33, "is": "S on a site of O, with a displaced O atom 3.1 Å from it. Nearest to the guest are 4 Cu at 2.09 to 2.17 Å."}, "E": {"r2SCAN_energy_eV": 0.38, "is": "S between the sites, with a displaced O atom 2.8 Å from it. Nearest to the guest are 4 Cu at 2.15 to 2.34 Å and 1 Cu at 2.55 Å."}, "F": {"r2SCAN_energy_eV": 0.87, "is": "S between the sites. Nearest to the guest are 4 Cu at 2.22 Å and 2 O at 2.72 to 2.75 Å."}}, "hops": [{"hop": 1, "between": ["F", "F"], "largest_moves": "S by 2.1 Å", "r2SCAN_energies_along_it_eV": [0.87, 0.9, 0.93, 0.92, 0.93, 0.9, 0.87], "is_the_highest": true, "its_moments_or_occupations_change_on_the_way": true}], "a_sequence_of_hops_that_repeats": [1], "at_the_highest_saddle": "Nearest to the guest are 4 Cu at 2.20 to 2.33 Å."}, "other_spins_with_energies_over_this_lowest_form": [{"unpaired_electrons": 0, "is_a_closed_shell": true, "lowest_form_eV": {"r2SCAN": 0.14}, "top_of_its_path_eV": {"r2SCAN": 1.03}}], "r2SCAN_as_relaxed_by_sites_in_the_supercell_eV": {"96": 0.72, "192": 0.93}, "structures": {"about": "The cells are the host's r²SCAN ones. The atoms are those within 4.5 Å of the guest, in Å from it, as r²SCAN relaxed them. The saddle needn't lie beside the lowest form.", "space_group": "Pn-3m (224)", "conventional_cell_ang": [[4.246, 0.0, 0.0], [0.0, 4.246, 0.0], [0.0, 0.0, 4.246]], "supercell_ang": [[8.491, 8.491, 8.491], [-8.491, 8.491, -8.491], [-8.491, 8.491, 8.491]], "lowest_form": ["S 0.00 0.00 0.00", "Cu -1.26 -1.10 -1.26", "Cu 1.13 1.30 -1.20", "Cu -1.20 1.30 1.14", "Cu 1.25 -1.17 1.26", "O 2.31 0.26 2.32", "Cu 1.08 -3.05 -1.05", "Cu -1.05 -3.05 1.09", "Cu 3.17 -0.86 -1.04", "Cu -1.03 -0.85 3.18", "Cu 1.08 -0.94 -3.21", "Cu -3.21 -0.94 1.10", "O 2.14 -1.96 -2.10", "O -2.09 -1.95 2.15", "Cu -1.08 1.14 -3.24", "Cu -3.24 1.13 -1.07", "Cu 3.11 1.49 1.04", "Cu 1.05 1.49 3.13", "Cu -1.18 3.34 -1.17", "O -2.17 2.15 -2.16", "Cu 0.92 3.66 0.92", "O -2.31 -2.18 -2.30", "O 2.00 2.72 2.01", "O 2.17 2.44 -2.21", "O -2.21 2.44 2.17", "O 2.28 -2.40 2.29", "O -0.04 -4.11 -0.03", "O 4.15 0.26 0.05", "O 0.06 0.27 4.17", "O 0.02 0.11 -4.29", "O -4.29 0.11 0.03"], "highest_saddle": ["S 0.00 0.00 0.00", "Cu 0.40 1.44 1.62", "Cu 0.40 -1.43 -1.62", "Cu -1.65 -0.92 1.36", "Cu -1.65 0.93 -1.36", "O -0.74 0.21 2.65", "O -0.74 -0.20 -2.65", "Cu 2.34 -1.20 0.88", "Cu 2.34 1.21 -0.89", "O 1.49 -2.39 -0.30", "O 1.49 2.40 0.30", "O -2.62 -2.04 0.13", "O -2.62 2.04 -0.13", "Cu 0.45 -3.29 0.91", "Cu 0.45 3.30 -0.92", "Cu 0.34 -1.00 3.47", "Cu 0.34 1.01 -3.47", "Cu -1.70 -3.16 -1.03", "Cu -1.70 3.17 1.02", "O 3.27 -0.07 2.07", "O 3.27 0.08 -2.08", "Cu -3.75 -1.09 -0.98", "Cu -3.75 1.10 0.97", "Cu 2.42 1.06 3.27", "Cu 2.42 -1.05 -3.27", "Cu -1.87 1.26 3.56", "Cu -1.87 -1.25 -3.56", "Cu 2.61 -3.41 -1.28", "Cu 2.61 3.41 1.27"]}, "warnings_in_any_run_including_those_set_aside": {"cutoff_below_recommended": "The cutoff of 420 eV is below the recommended 500 eV.", "lost_moment": "An atom or the cell lost its initial magnetic moment.", "changed_spin": "The magnetic moment of an atom or the cell changed by 0.1 Bohr magnetons between two SCF runs.", "neb_electronic_states": "The barrier may be based on energies from two different electronic states.", "neb_end_point": "The last end point has a residual force of 0.256 eV/Å, so the barrier from this end point is underestimated.", "changed_orbitals": "An atom's p, d or f electrons moved to other orbitals or atoms between two SCF runs.", "barrier_in_doubt": "The path is highest at an end point, so it has no barrier, to the accuracy of force_tolerance.", "gap_may_close": "At image 6 and the last end point: The band gap may be spurious or overestimated because this calculation uses exact exchange with too few k-points.", "changed_order": "The magnetic order differs from the initial order or from that of an earlier SCF run."}, "run_times": ["a first look at one charge, with several r²SCAN relaxations side by side, in our DFT code (97 atoms): 526 s on 16 vCPUs (AMD EPYC).", "a stretch of the search, which is many r²SCAN relaxations and elastic bands, in our DFT code, 20 runs (97 to 193 atoms): 1,880 to 7,223 s each on 16 vCPUs (AMD EPYC).", "r²SCAN single point, in our DFT code, 6 runs (97 atoms): 19 to 85 s each on 16 vCPUs (AMD EPYC, Intel Xeon).", "a stretch of the search, which is many r²SCAN relaxations and elastic bands, in our DFT code, 5 runs (193 atoms): 5,201 to 8,348 s each on 32 vCPUs (AMD EPYC).", "r²SCAN single point, at the higher cutoff and on the finer mesh, in our DFT code, 7 runs (193 atoms): 296 to 594 s each on 16 vCPUs (AMD EPYC, Intel Xeon).", "relaxations in r²SCAN and then in HSE06, in our DFT code, 3 runs (97 atoms): 204 to 619 s each on 16 vCPUs (AMD EPYC, Intel Xeon).", "elastic bands in r²SCAN and then in HSE06, with their ends' relaxations, in our DFT code, 4 runs (97 atoms): 853 to 3,803 s each on 16 vCPUs (AMD EPYC).", "elastic bands in r²SCAN and then in HSE06, with their ends' relaxations, in our DFT code (97 atoms): 3,692 s on 32 vCPUs (AMD EPYC).", "HSE06 single point, in our DFT code, 2 runs (97 atoms): 143 to 264 s each on 16 vCPUs (AMD EPYC).", "r²SCAN single points that test a closed shell against spin-polarised states, in our DFT code (193 atoms): 976 s on 16 vCPUs (AMD EPYC).", "r²SCAN and HSE06 single points that test a closed shell against spin-polarised states, in our DFT code, 2 runs (97 atoms): 869 to 1,027 s each on 16 vCPUs (AMD EPYC)."]}